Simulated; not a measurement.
{"formula": "K2PtCl6", "space_group": "Fm-3m", "property": "Bader charges", "method": {"name": "r²SCAN+rVV10, with Bader's analysis of the density", "program": "our DFT code", "known_error": "In our tests on over 100 crystals, our DFT code's and VASP's mean charges of an element differed by 0.01 e in the median, and by about 0.3 e at most, in perchlorates, where our DFT code's match a calculation with all the electrons."}, "notes": ["A Bader charge is not an oxidation state: in a salt it's usually smaller, and in an alloy it also counts how the atoms share the space.", "Our own script averages the atoms' charges, and gives any maximum of the density on a bond between two like atoms of a non-metal or metalloid to those atoms.", "The values leave out spin–orbit coupling.", "The remaining notes are on the crystal's structure and ground state.", "In our tests on compounds of Rh, Ir, Pd, Pt or Au with oxygen or a halogen, the gap in r²SCAN+rVV10 was typically 30 to 50% narrower than HSE06's, which may itself be too wide.", "With spin–orbit coupling a gap in r²SCAN+rVV10 is usually too narrow, so it needn't be nearer the real one than the gap without."], "structure": {"cell": {"a": 9.661}, "sites": [["K", "8c", 0.25, 0.25, 0.25], ["Pt", "4a", 0, 0, 0], ["Cl", "24e", 0.2407, 0, 0]], "relaxed_in": "r²SCAN+rVV10", "starting_structure": "a measured one from the Crystallography Open Database"}, "values": {"mean_charges_e": {"K": 0.88, "Pt": 1.06, "Cl": -0.47}, "mean_basin_volumes_Å3": {"K": 21.1, "Pt": 14.1, "Cl": 28.2}}, "ground_state": {"method": "r²SCAN+rVV10", "program": "our DFT code", "energy_above_hull_meV_per_atom": 0, "magnetic_order": "none"}, "notes_on_the_results": {"notes": ["The remaining notes are on the crystal's structure and ground state.", "An estimate puts this formula's other structure higher. It rests on a stored DFT result in our DFT code's r²SCAN, shifted by a fit to the scale of our DFT code's r²SCAN+rVV10. Only the shift depends on a structure that a learned potential relaxed."]}, "run_times": {"this_property": ["Our DFT code, r²SCAN+rVV10 single point with Bader charges (9 atoms, 6×6×6 k-mesh): 10 s on 4 vCPUs (AMD EPYC)."]}}